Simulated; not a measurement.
{"formula": "K2NiF6", "space_group": "Fm-3m", "property": "quasiparticle band gap", "method": {"name": "G₀W₀ from r²SCAN with the DFT code's correction for the incomplete basis, without phonons or spin–orbit coupling", "program": "The DFT code, with the basis correction from", "known_error": "In our tests on 9 compounds of Fe, Co or Ni, G₀W₀ from r²SCAN with the basis correction and the self-energy's diagonal alone missed 9 measured band gaps by 0.3 eV on average (by 35% in the median) and by 0.4 at worst, and was too wide in 8 and too narrow in 1. Spin–orbit coupling was included in 7 of those tests."}, "notes": ["If the gap lies between d levels of Ni, it is among the least sure in GW, and can change by over 0.5 eV with the functional that GW starts from.", "Excitons absorb light below this gap: in our calculations on halides by 0.1 eV in a network with a narrow gap, as in PbI₂, and by 0.5 to 2.3 eV where the gap is wide or the complexes are separate, as in NaCl, LiF and Cs₂TiBr₆."], "values": {"band_gap_eV": 5.93, "gap_type": "direct, or nearly so", "valence_top_at": "X", "conduction_bottom_at": "X", "least_direct_gap_eV": 5.93, "numerical_error_eV": 0.25, "quasiparticle_weight_at_valence_top": 0.73, "quasiparticle_weight_at_conduction_bottom": 0.75, "gap_between_the_same_states_in_r²SCAN_eV": 2.53, "gap_between_the_same_states_with_bare_exchange_eV": 17.3}, "structure": {"cell": {"a": 8.041}, "sites": [["K", "8c", 0.25, 0.25, 0.25], ["Ni", "4a", 0, 0, 0], ["F", "24e", 0.221, 0, 0]], "relaxed_in": "r²SCAN+U (U = 2.4 eV on Ni)", "starting_structure": "a calculated one from the Materials Project"}, "ground_state": {"method": "r²SCAN+U", "program": "dft", "energy_above_hull_meV_per_atom": 0, "band_gap_eV": 2.93, "magnetic_order": "none"}, "notes_on_the_results": {"notes": ["G₀W₀ starts from r²SCAN without the U, whose gap on this structure is 2.52 eV.", "Other k-points, in another valley or along a flat band, lie so near an edge in energy that whether the gap is direct is too close to tell. Taken at face value, the valence band is about as high at W as at X.", "In r²SCAN+U the valence-band top lies elsewhere, at Γ. G₀W₀ puts the band there 0.17 eV below its own top.", "On 64 k-points, with the screening and the empty bands cut off at 100 eV, G₀W₀'s gap is an unconverged 6.15 eV between the final edge states. Extrapolating the mesh, from 16 and 64 points, changes that by 0.00 eV. The DFT code's own correction for the incomplete basis, taken from two further runs on that finer mesh, one without it and one with it and with the program's own choice of bands and screening cutoff, changes it by −0.22 eV. The numerical error is about ±0.25 eV, mostly from the basis. The basis's share of that error isn't measured for this crystal, but is taken as 40% of the correction, and at least 0.25 eV.", "G₀W₀ more than doubles r²SCAN's gap, so it depends more than usual on that start. In our tests on 14 such crystals (with an extrapolated basis), a start from HSE06 gave 0.1 to 1.3 eV more, with a median of 0.45.", "The compact d levels of Ni converge very slowly with the basis in GW, so where they form a band edge, the gap rests on the DFT code's correction for that basis, and may be off by a few tenths of an eV.", "As is usual, this G₀W₀ takes only the self-energy's diagonal, and linearises the quasiparticle equation. The weights Z are from the runs without the basis correction.", "The DFT code gives the quasiparticle levels and their correction for the basis, and our own scripts extrapolate them in k-points and interpolate them onto a denser mesh of k-points."]}, "run_times": {"this_property": ["G₀W₀@r²SCAN quasiparticle energies with their ground state, 2 runs (9 atoms, 334 bands, 100 eV screening cutoff): 8 s (16 k-points) and 19 s (4×4×4 k-mesh) on 4 vCPUs (Intel Xeon).", "r²SCAN+U single point with band energies (9 atoms, 7×7×7 k-mesh, bands at 3 k-points): 7 s on 4 vCPUs (Intel Xeon).", "G₀W₀@r²SCAN quasiparticle energies without the basis correction, with their ground state (9 atoms, 4×4×4 k-mesh, 334 bands, 100 eV screening cutoff): 18 s on 4 vCPUs (Intel Xeon).", "G₀W₀@r²SCAN quasiparticle energies with the basis correction, with their ground state (9 atoms, 4×4×4 k-mesh, 224 bands, 100 eV screening cutoff): 17 s on 4 vCPUs (Intel Xeon).", "Together these used 4.6 vCPU-minutes."]}}